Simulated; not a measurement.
{"pair": "He–B", "atomic_numbers": [2, 5], "series": ["Short-range repulsion between He and another atom", "Short-range repulsion between B and another atom"], "about": "The energy of two neutral atoms as they're pushed together, over that of the separate atoms in the same method. It sets how an ion scatters and slows in plasma etching, sputtering and implantation. Each value is that of the lowest electronic state found with the nuclei at rest. A real collision can be too fast to stay in that state, and can eject electrons, and in a solid the neighbours change the last few eV.", "method": "All-electron calculations in PySCF, spin-unrestricted, with scalar relativity (spin-free X2C), Gaussian nuclei, density fitting and no spin–orbit coupling. The basis is Dyall's uncontracted all-electron triple-zeta one, to which we added even-tempered diffuse functions, and d and f functions in its gaps. It has no counterpoise correction. Of the functionals, r²SCAN is the main one, and only ωB97M-V has a term for dispersion.", "search": "At each distance r²SCAN searched the spins and the numbers of filled σ, π, δ and φ orbitals, in the like double-zeta basis, with real orbitals and the symmetry C2v. It moved one electron at a time, tried the neighbouring distances' configurations and orbitals, and tried opposite spins on the two atoms. The other methods ranked up to twelve of its configurations within 2 eV of its lowest, in that basis. Its own lowest few and each of theirs were then run in the triple-zeta basis, where each method gives its lowest. They all start from r²SCAN's orbitals, so they can miss a state that it puts higher or lacks, as where Hartree–Fock would part the two spins further, or slide into another of the same symmetry. No solution's stability was tested, so one may be a saddle point, and too high. For each free atom, up to eight within 2 eV were run in every method. A d-block atom was also run from every high-spin filling of its s and d orbitals, and of their hybrids. Under about 100 eV, Hartree–Fock then made a like search of its own for the pair, and gives the lower of its two results. MP2 and CCSD(T) weren't run on that search's states.", "correlated_methods": "CCSD(T) is unrestricted MP2 in the triple-zeta basis, plus the difference between CCSD(T) and MP2 in the double-zeta one, without its highest empty orbitals. For the pair it's the lowest over the configurations that are lowest in r²SCAN, ωB97M-V or MP2. A run with an amplitude over 0.6 has broken down, and isn't counted, for the pair or for an atom. CCSD(T) also needs the same Hartree–Fock determinant in both bases. So under 100 eV it isn't given where a jump in the difference between their MP2 correlation energies suggests otherwise, as at about 0.2% of points. MP2 and CCSD(T) correlate all 7 electrons.", "formulas": "ZBL, Kr–C and Molière aren't calculations of this pair. They're the general screened Coulomb formulas that simulators of sputtering and implantation use, with the last two on Firsov's screening length, as in SDTrimSP's manual (Mutzke et al., report IPP 2019-02).", "numerical_checks": "A sample of 89 pairs was searched again, about twice as widely. Atoms with open d shells are the hardest to search, and there is one such atom in 39 of those pairs, and two in 14. Of the sample's 1845 distances, the second search was over 0.05 eV lower at 5 (at worst by 0.08 eV, for Mg–La at 2.2 Å, or 4% of its energy of 2.11 eV), and the first at 4 (at worst by 0.12 eV, for Br–Zr at 2 Å, or 7.1% of its energy of -1.67 eV). At 24 test geometries of 12 pairs, a much finer grid, exact integrals on the same density, and dropping fewer nearly dependent functions each moved r²SCAN's repulsion by at most 0.004 eV, and at most 0.7%.", "lab_check": "This sort of pair hasn't been checked against measurements, which we have only for pairs of noble gases. Pairs of noble gases missed our check against 26 curves of 14 pairs, which were fitted to the scattering of fast beams between 1954 and 1974, and mostly come from one review (Leonas, Sov. Phys. Usp. 15, 266 (1973)). At the middles of those curves, from 0.4 to 78 eV, r²SCAN's closest approach is off by a mean 5.4% (the mark was 5%, the signed mean is +3.7% and the worst 13%), CCSD(T)'s by 5.4% and the ZBL formula's by 9.7%. In its changes between pairs, of a mean 0.61 Å, r²SCAN is off by 21% (the mark was a third), with the right sign in 219 of the 222 over 0.1 Å.", "free_atoms_in_r²SCAN": {"He": {"spin": 0, "highest_filled_level_eV": -16.54}, "B": {"spin": 1, "highest_filled_level_eV": -4.58}}, "energies_eV": [{"distance_Å": 0.05, "r²SCAN": 2223.1, "LDA": 2224.6, "PBE0": 2223.3, "ωB97M-V": 2222.9, "Hartree–Fock": 2223.8, "MP2": 2223.1, "CCSD(T)": 2223.4, "ZBL": 2139.7, "Kr–C": 2268.3, "Molière": 2166.6}, {"distance_Å": 0.07, "r²SCAN": 1445.4, "LDA": 1446.4, "PBE0": 1445.6, "ωB97M-V": 1445.2, "Hartree–Fock": 1446.1, "MP2": 1445.4, "CCSD(T)": 1445.7, "ZBL": 1377.9, "Kr–C": 1483.4, "Molière": 1411.6}, {"distance_Å": 0.1, "r²SCAN": 892.0, "LDA": 892.2, "PBE0": 892.2, "ωB97M-V": 892.0, "Hartree–Fock": 892.8, "MP2": 892.0, "CCSD(T)": 892.4, "ZBL": 835.4, "Kr–C": 916.1, "Molière": 871.4}, {"distance_Å": 0.125, "r²SCAN": 650.2, "LDA": 649.8, "PBE0": 650.3, "ωB97M-V": 650.0, "Hartree–Fock": 651.3, "MP2": 650.5, "CCSD(T)": 650.6, "ZBL": 598.0, "Kr–C": 664.1, "Molière": 632.7}, {"distance_Å": 0.15, "r²SCAN": 497.0, "LDA": 496.3, "PBE0": 497.1, "ωB97M-V": 496.9, "Hartree–Fock": 498.9, "MP2": 497.5, "CCSD(T)": 497.6, "ZBL": 448.6, "Kr–C": 504.0, "Molière": 480.9}, {"distance_Å": 0.2, "r²SCAN": 317.4, "LDA": 316.4, "PBE0": 317.6, "ωB97M-V": 317.5, "Hartree–Fock": 319.5, "MP2": 318.2, "CCSD(T)": 318.3, "ZBL": 276.3, "Kr–C": 317.5, "Molière": 303.7}, {"distance_Å": 0.25, "r²SCAN": 216.6, "LDA": 215.6, "PBE0": 216.8, "ωB97M-V": 216.7, "Hartree–Fock": 218.2, "MP2": 217.3, "CCSD(T)": 217.4, "ZBL": 183.9, "Kr–C": 216.4, "Molière": 207.4}, {"distance_Å": 0.3, "r²SCAN": 152.7, "LDA": 151.8, "PBE0": 152.9, "ωB97M-V": 152.8, "Hartree–Fock": 153.7, "MP2": 153.3, "CCSD(T)": 153.4, "ZBL": 128.8, "Kr–C": 155.4, "Molière": 149.2}, {"distance_Å": 0.35, "r²SCAN": 109.4, "LDA": 108.9, "PBE0": 109.7, "ωB97M-V": 109.7, "Hartree–Fock": 110.1, "MP2": 109.9, "CCSD(T)": 110.2, "ZBL": 93.49, "Kr–C": 115.7, "Molière": 111.7}, {"distance_Å": 0.4, "r²SCAN": 79.28, "LDA": 78.85, "PBE0": 79.55, "ωB97M-V": 79.68, "Hartree–Fock": 79.65, "MP2": 79.64, "CCSD(T)": 80.05, "ZBL": 69.75, "Kr–C": 88.65, "Molière": 86.1}, {"distance_Å": 0.45, "r²SCAN": 57.91, "LDA": 57.55, "PBE0": 58.16, "ωB97M-V": 58.43, "Hartree–Fock": 58.1, "MP2": 58.19, "CCSD(T)": 58.71, "ZBL": 53.19, "Kr–C": 69.37, "Molière": 68.01}, {"distance_Å": 0.5, "r²SCAN": 42.6, "LDA": 42.29, "PBE0": 42.84, "ωB97M-V": 43.19, "Hartree–Fock": 42.66, "MP2": 42.83, "CCSD(T)": 43.34, "ZBL": 41.3, "Kr–C": 55.21, "Molière": 54.79}, {"distance_Å": 0.6, "r²SCAN": 23.54, "LDA": 23.26, "PBE0": 23.76, "ωB97M-V": 24.14, "Hartree–Fock": 23.44, "MP2": 23.72, "CCSD(T)": 24.23, "ZBL": 26.01, "Kr–C": 36.39, "Molière": 37.24}, {"distance_Å": 0.7, "r²SCAN": 13.46, "LDA": 13.19, "PBE0": 13.67, "ωB97M-V": 14.08, "Hartree–Fock": 13.29, "MP2": 13.64, "CCSD(T)": 14.15, "ZBL": 17.15, "Kr–C": 24.97, "Molière": 26.49}, {"distance_Å": 0.8, "r²SCAN": 8.129, "LDA": 7.864, "PBE0": 8.33, "ωB97M-V": 8.598, "Hartree–Fock": 7.92, "MP2": 8.332, "CCSD(T)": 8.649, "ZBL": 11.72, "Kr–C": 17.66, "Molière": 19.47}, {"distance_Å": 0.9, "r²SCAN": 5.342, "LDA": 5.053, "PBE0": 5.493, "ωB97M-V": 5.583, "Hartree–Fock": 5.123, "MP2": 5.581, "CCSD(T)": 5.632, "ZBL": 8.241, "Kr–C": 12.79, "Molière": 14.66}, {"distance_Å": 1.0, "r²SCAN": 3.79, "LDA": 3.345, "PBE0": 3.768, "ωB97M-V": 3.876, "Hartree–Fock": 3.705, "MP2": 3.927, "CCSD(T)": 3.938, "ZBL": 5.927, "Kr–C": 9.457, "Molière": 11.23}, {"distance_Å": 1.1, "r²SCAN": 2.764, "LDA": 2.333, "PBE0": 2.737, "ωB97M-V": 2.851, "Hartree–Fock": 3.013, "MP2": 2.933, "CCSD(T)": 2.929, "ZBL": 4.343, "Kr–C": 7.112, "Molière": 8.716}, {"distance_Å": 1.2, "r²SCAN": 2.104, "LDA": 1.689, "PBE0": 2.069, "ωB97M-V": 2.179, "Hartree–Fock": 2.489, "MP2": 2.29, "CCSD(T)": 2.277, "ZBL": 3.232, "Kr–C": 5.426, "Molière": 6.839}, {"distance_Å": 1.3, "r²SCAN": 1.641, "LDA": 1.244, "PBE0": 1.596, "ωB97M-V": 1.696, "Hartree–Fock": 1.997, "MP2": 1.824, "CCSD(T)": 1.805, "ZBL": 2.437, "Kr–C": 4.193, "Molière": 5.41}, {"distance_Å": 1.4, "r²SCAN": 1.292, "LDA": 0.917, "PBE0": 1.238, "ωB97M-V": 1.323, "Hartree–Fock": 1.604, "MP2": 1.457, "CCSD(T)": 1.434, "ZBL": 1.859, "Kr–C": 3.276, "Molière": 4.31}, {"distance_Å": 1.5, "r²SCAN": 1.015, "LDA": 0.669, "PBE0": 0.956, "ωB97M-V": 1.027, "Hartree–Fock": 1.279, "MP2": 1.153, "CCSD(T)": 1.129, "ZBL": 1.431, "Kr–C": 2.584, "Molière": 3.452}, {"distance_Å": 1.6, "r²SCAN": 0.792, "LDA": 0.479, "PBE0": 0.731, "ωB97M-V": 0.788, "Hartree–Fock": 1.007, "MP2": 0.901, "CCSD(T)": 0.877, "ZBL": 1.112, "Kr–C": 2.056, "Molière": 2.779}, {"distance_Å": 1.8, "r²SCAN": 0.467, "LDA": 0.224, "PBE0": 0.413, "ωB97M-V": 0.447, "Hartree–Fock": 0.603, "MP2": 0.526, "CCSD(T)": 0.507, "ZBL": 0.687, "Kr–C": 1.329, "Molière": 1.822}, {"distance_Å": 2.0, "r²SCAN": 0.265, "LDA": 0.084, "PBE0": 0.221, "ωB97M-V": 0.24, "Hartree–Fock": 0.346, "MP2": 0.289, "CCSD(T)": 0.276, "ZBL": 0.436, "Kr–C": 0.879, "Molière": 1.21}, {"distance_Å": 2.2, "r²SCAN": 0.146, "LDA": 0.014, "PBE0": 0.112, "ωB97M-V": 0.121, "Hartree–Fock": 0.192, "MP2": 0.15, "CCSD(T)": 0.142, "ZBL": 0.283, "Kr–C": 0.592, "Molière": 0.812}, {"distance_Å": 2.4, "r²SCAN": 0.079, "LDA": -0.015, "PBE0": 0.052, "ωB97M-V": 0.056, "Hartree–Fock": 0.104, "MP2": 0.073, "CCSD(T)": 0.069, "ZBL": 0.188, "Kr–C": 0.404, "Molière": 0.549}, {"distance_Å": 2.6, "r²SCAN": 0.043, "LDA": -0.024, "PBE0": 0.021, "ωB97M-V": 0.023, "Hartree–Fock": 0.056, "MP2": 0.033, "CCSD(T)": 0.031, "ZBL": 0.127, "Kr–C": 0.279, "Molière": 0.374}], "closest_approach": {"about": "The turning point of a head-on collision with that energy in the centre-of-mass frame, by interpolating each method's energies.", "values": [{"energy_eV": 1, "distance_Å": {"r²SCAN": 1.506, "LDA": 1.372, "PBE0": 1.483, "ωB97M-V": 1.51, "Hartree–Fock": 1.603, "MP2": 1.559, "CCSD(T)": 1.549, "ZBL": 1.643, "Kr–C": 1.937, "Molière": 2.095}, "formulas'_errors_in_%_of_r²SCAN's_distance": {"ZBL": 9.1, "Kr–C": 28.6, "Molière": 39.1}, "of_the_methods_but_Hartree–Fock": {"spread_in_%_of_r²SCAN's_distance": 12.4, "against_ZBL": "all stop the atoms closer together"}}, {"energy_eV": 3, "distance_Å": {"r²SCAN": 1.073, "LDA": 1.029, "PBE0": 1.07, "ωB97M-V": 1.082, "Hartree–Fock": 1.102, "MP2": 1.092, "CCSD(T)": 1.091, "ZBL": 1.226, "Kr–C": 1.437, "Molière": 1.565}, "formulas'_errors_in_%_of_r²SCAN's_distance": {"ZBL": 14.3, "Kr–C": 33.9, "Molière": 45.8}, "of_the_methods_but_Hartree–Fock": {"spread_in_%_of_r²SCAN's_distance": 5.8, "against_ZBL": "all stop the atoms closer together"}}, {"energy_eV": 10, "distance_Å": {"r²SCAN": 0.757, "LDA": 0.752, "PBE0": 0.761, "ωB97M-V": 0.768, "Hartree–Fock": 0.753, "MP2": 0.761, "CCSD(T)": 0.769, "ZBL": 0.844, "Kr–C": 0.981, "Molière": 1.045}, "formulas'_errors_in_%_of_r²SCAN's_distance": {"ZBL": 11.5, "Kr–C": 29.6, "Molière": 38.0}, "of_the_methods_but_Hartree–Fock": {"spread_in_%_of_r²SCAN's_distance": 2.3, "against_ZBL": "all stop the atoms closer together"}}, {"energy_eV": 30, "distance_Å": {"r²SCAN": 0.558, "LDA": 0.557, "PBE0": 0.56, "ωB97M-V": 0.562, "Hartree–Fock": 0.558, "MP2": 0.559, "CCSD(T)": 0.562, "ZBL": 0.568, "Kr–C": 0.65, "Molière": 0.662}, "formulas'_errors_in_%_of_r²SCAN's_distance": {"ZBL": 1.7, "Kr–C": 16.4, "Molière": 18.6}, "of_the_methods_but_Hartree–Fock": {"spread_in_%_of_r²SCAN's_distance": 1.0, "against_ZBL": "all stop the atoms closer together"}}, {"energy_eV": 100, "distance_Å": {"r²SCAN": 0.3638, "LDA": 0.3631, "PBE0": 0.3643, "ωB97M-V": 0.3643, "Hartree–Fock": 0.3647, "MP2": 0.3646, "CCSD(T)": 0.365, "ZBL": 0.3391, "Kr–C": 0.3769, "Molière": 0.3706}, "formulas'_errors_in_%_of_r²SCAN's_distance": {"ZBL": -6.8, "Kr–C": 3.6, "Molière": 1.9}, "of_the_methods_but_Hartree–Fock": {"spread_in_%_of_r²SCAN's_distance": 0.5, "against_ZBL": "all stop the atoms farther apart"}}, {"energy_eV": 300, "distance_Å": {"r²SCAN": 0.207, "LDA": 0.2066, "PBE0": 0.2071, "ωB97M-V": 0.207, "Hartree–Fock": 0.2078, "MP2": 0.2073, "CCSD(T)": 0.2073, "ZBL": 0.1908, "Kr–C": 0.2069, "Molière": 0.2015}, "formulas'_errors_in_%_of_r²SCAN's_distance": {"ZBL": -7.8, "Kr–C": -0.1, "Molière": -2.7}, "of_the_methods_but_Hartree–Fock": {"spread_in_%_of_r²SCAN's_distance": 0.4, "against_ZBL": "all stop the atoms farther apart"}}, {"energy_eV": 1000, "distance_Å": {"r²SCAN": 0.092, "LDA": 0.0921, "PBE0": 0.0921, "ωB97M-V": 0.092, "Hartree–Fock": 0.0921, "MP2": 0.0921, "CCSD(T)": 0.0921, "ZBL": 0.0882, "Kr–C": 0.0939, "Molière": 0.0905}, "formulas'_errors_in_%_of_r²SCAN's_distance": {"ZBL": -4.1, "Kr–C": 2.0, "Molière": -1.6}, "of_the_methods_but_Hartree–Fock": {"spread_in_%_of_r²SCAN's_distance": 0.0, "against_ZBL": "all stop the atoms farther apart"}}]}, "momentum_transfer_cross_section": {"about": "The classical scattering integral of 1 − cos θ over the impact area, at that energy in the centre-of-mass frame, by our own quadrature. A calculated curve counts only where it's positive, so the pair's attraction is left out. The nuclear stopping is the energy that the moving atom loses to one at rest, integrated over the impact area, and so is that area times half its loss in a head-on collision. It's for the elements' mean masses, and leaves out electronic stopping.", "values": [{"energy_eV": 100, "area_Å²": {"r²SCAN": 0.567, "LDA": 0.566, "PBE0": 0.569, "ωB97M-V": 0.571, "Hartree–Fock": 0.568, "MP2": 0.569, "CCSD(T)": 0.572, "ZBL": 0.531, "Kr–C": 0.676, "Molière": 0.675}, "formulas'_errors_in_%_of_r²SCAN's_area": {"ZBL": -6.4, "Kr–C": 19.2, "Molière": 19.1}, "nuclear_stopping": {"He on B": {"energy_in_the_laboratory_eV": 137, "eV_Å²": {"r²SCAN": 30.6, "ZBL": 28.7}}, "B on He": {"energy_in_the_laboratory_eV": 370, "eV_Å²": {"r²SCAN": 82.8, "ZBL": 77.4}}}}, {"energy_eV": 300, "area_Å²": {"r²SCAN": 0.221, "LDA": 0.22, "PBE0": 0.222, "ωB97M-V": 0.222, "Hartree–Fock": 0.223, "MP2": 0.222, "CCSD(T)": 0.222, "ZBL": 0.189, "Kr–C": 0.228, "Molière": 0.22}, "formulas'_errors_in_%_of_r²SCAN's_area": {"ZBL": -14.8, "Kr–C": 3.1, "Molière": -0.8}, "nuclear_stopping": {"He on B": {"energy_in_the_laboratory_eV": 411, "eV_Å²": {"r²SCAN": 35.9, "ZBL": 30.6}}, "B on He": {"energy_in_the_laboratory_eV": 1110, "eV_Å²": {"r²SCAN": 96.9, "ZBL": 82.6}}}}, {"energy_eV": 1000, "area_Å²": {"r²SCAN": 0.0548, "LDA": 0.0547, "PBE0": 0.0548, "ωB97M-V": 0.0548, "Hartree–Fock": 0.055, "MP2": 0.0549, "CCSD(T)": 0.0549, "ZBL": 0.0481, "Kr–C": 0.0559, "Molière": 0.0527}, "formulas'_errors_in_%_of_r²SCAN's_area": {"ZBL": -12.3, "Kr–C": 2.0, "Molière": -3.8}, "nuclear_stopping": {"He on B": {"energy_in_the_laboratory_eV": 1370, "eV_Å²": {"r²SCAN": 29.6, "ZBL": 26.0}}, "B on He": {"energy_in_the_laboratory_eV": 3701, "eV_Å²": {"r²SCAN": 80.0, "ZBL": 70.1}}}}]}, "electronic_states": {"about": "In r²SCAN. The screening is the energy as a share of the bare nuclei's repulsion. The spin is the excess of electrons with one spin over those with the other, or 2S. Where S² is well over S(S + 1), the determinant mixes several spin states, and its spin needn't be the true ground state's. Other methods' spins are given where their lowest configuration's differs. A dipole is positive if the second atom's end is. The next configuration's energy is over the lowest's, and is given only where one that was run lies within 1 eV. It has to differ in its numbers of σ, π, δ or φ electrons, or of doubly filled orbitals.", "values": [{"distance_Å": 0.05, "screening": 0.772, "electrons": "5 σ, 2 π", "spin": 3, "S²": 3.76, "highest_filled_level_eV": -9.14, "dipole_D": 0.02, "starts_tried": 6}, {"distance_Å": 0.07, "screening": 0.703, "electrons": "5 σ, 2 π", "spin": 3, "S²": 3.76, "highest_filled_level_eV": -9.23, "dipole_D": 0.07, "starts_tried": 7}, {"distance_Å": 0.1, "screening": 0.619, "electrons": "5 σ, 2 π", "spin": 3, "S²": 3.76, "highest_filled_level_eV": -9.24, "dipole_D": 0.33, "next_configuration_eV": 0.93, "starts_tried": 7}, {"distance_Å": 0.125, "screening": 0.564, "electrons": "6 σ, 1 π", "spin": 1, "S²": 0.76, "highest_filled_level_eV": -8.35, "dipole_D": -0.46, "spin_in_other_methods": {"Hartree–Fock": 3}, "next_configuration_eV": 0.17, "starts_tried": 8}, {"distance_Å": 0.15, "screening": 0.518, "electrons": "6 σ, 1 π", "spin": 1, "S²": 0.76, "highest_filled_level_eV": -8.01, "dipole_D": -0.65, "next_configuration_eV": 0.8, "starts_tried": 6}, {"distance_Å": 0.2, "screening": 0.441, "electrons": "6 σ, 1 π", "spin": 1, "S²": 0.76, "highest_filled_level_eV": -7.4, "dipole_D": -1.05, "next_configuration_eV": 0.67, "starts_tried": 7}, {"distance_Å": 0.25, "screening": 0.376, "electrons": "6 σ, 1 π", "spin": 1, "S²": 0.76, "highest_filled_level_eV": -7.0, "dipole_D": -1.43, "spin_in_other_methods": {"Hartree–Fock": 3}, "next_configuration_eV": 0.26, "starts_tried": 7}, {"distance_Å": 0.3, "screening": 0.318, "electrons": "5 σ, 2 π", "spin": 3, "S²": 3.75, "highest_filled_level_eV": -6.58, "dipole_D": -0.42, "spin_in_other_methods": {"LDA": 1, "PBE0": 1, "ωB97M-V": 1, "MP2": 1, "CCSD(T)": 1}, "next_configuration_eV": 0.07, "starts_tried": 9}, {"distance_Å": 0.35, "screening": 0.266, "electrons": "5 σ, 2 π", "spin": 3, "S²": 3.75, "highest_filled_level_eV": -6.37, "dipole_D": -0.66, "spin_in_other_methods": {"LDA": 1, "ωB97M-V": 1, "CCSD(T)": 1}, "next_configuration_eV": 0.32, "starts_tried": 9}, {"distance_Å": 0.4, "screening": 0.22, "electrons": "5 σ, 2 π", "spin": 3, "S²": 3.75, "highest_filled_level_eV": -6.21, "dipole_D": -0.85, "spin_in_other_methods": {"ωB97M-V": 1, "CCSD(T)": 1}, "next_configuration_eV": 0.49, "starts_tried": 7}, {"distance_Å": 0.45, "screening": 0.181, "electrons": "5 σ, 2 π", "spin": 3, "S²": 3.75, "highest_filled_level_eV": -6.09, "dipole_D": -1.01, "spin_in_other_methods": {"ωB97M-V": 1}, "next_configuration_eV": 0.61, "starts_tried": 7}, {"distance_Å": 0.5, "screening": 0.148, "electrons": "5 σ, 2 π", "spin": 3, "S²": 3.75, "highest_filled_level_eV": -5.98, "dipole_D": -1.15, "next_configuration_eV": 0.68, "starts_tried": 7}, {"distance_Å": 0.6, "screening": 0.0981, "electrons": "5 σ, 2 π", "spin": 3, "S²": 3.75, "highest_filled_level_eV": -5.8, "dipole_D": -1.37, "next_configuration_eV": 0.7, "starts_tried": 7}, {"distance_Å": 0.7, "screening": 0.0654, "electrons": "5 σ, 2 π", "spin": 3, "S²": 3.75, "highest_filled_level_eV": -5.63, "dipole_D": -1.53, "spin_in_other_methods": {"ωB97M-V": 1}, "next_configuration_eV": 0.61, "starts_tried": 7}, {"distance_Å": 0.8, "screening": 0.0452, "electrons": "5 σ, 2 π", "spin": 3, "S²": 3.75, "highest_filled_level_eV": -5.49, "dipole_D": -1.62, "spin_in_other_methods": {"ωB97M-V": 1, "CCSD(T)": 1}, "next_configuration_eV": 0.43, "starts_tried": 7}, {"distance_Å": 0.9, "screening": 0.0334, "electrons": "5 σ, 2 π", "spin": 3, "S²": 3.75, "highest_filled_level_eV": -5.36, "dipole_D": -1.66, "spin_in_other_methods": {"LDA": 1, "PBE0": 1, "ωB97M-V": 1, "CCSD(T)": 1}, "next_configuration_eV": 0.17, "starts_tried": 10}, {"distance_Å": 1.0, "screening": 0.0263, "electrons": "6 σ, 1 π", "spin": 1, "S²": 0.76, "highest_filled_level_eV": -5.13, "dipole_D": -3.37, "spin_in_other_methods": {"Hartree–Fock": 3}, "next_configuration_eV": 0.14, "starts_tried": 8}, {"distance_Å": 1.1, "screening": 0.0211, "electrons": "6 σ, 1 π", "spin": 1, "S²": 0.76, "highest_filled_level_eV": -4.92, "dipole_D": -3.1, "spin_in_other_methods": {"Hartree–Fock": 3}, "next_configuration_eV": 0.48, "starts_tried": 8}, {"distance_Å": 1.2, "screening": 0.0175, "electrons": "6 σ, 1 π", "spin": 1, "S²": 0.77, "highest_filled_level_eV": -4.75, "dipole_D": -2.76, "next_configuration_eV": 0.84, "starts_tried": 7}, {"distance_Å": 1.3, "screening": 0.0148, "electrons": "6 σ, 1 π", "spin": 1, "S²": 0.77, "highest_filled_level_eV": -4.62, "dipole_D": -2.4, "starts_tried": 7}, {"distance_Å": 1.4, "screening": 0.0126, "electrons": "6 σ, 1 π", "spin": 1, "S²": 0.77, "highest_filled_level_eV": -4.53, "dipole_D": -2.04, "starts_tried": 6}, {"distance_Å": 1.5, "screening": 0.0106, "electrons": "6 σ, 1 π", "spin": 1, "S²": 0.76, "highest_filled_level_eV": -4.47, "dipole_D": -1.69, "starts_tried": 7}, {"distance_Å": 1.6, "screening": 0.0088, "electrons": "6 σ, 1 π", "spin": 1, "S²": 0.76, "highest_filled_level_eV": -4.44, "dipole_D": -1.39, "starts_tried": 7}, {"distance_Å": 1.8, "screening": 0.00584, "electrons": "6 σ, 1 π", "spin": 1, "S²": 0.76, "highest_filled_level_eV": -4.44, "dipole_D": -0.9, "starts_tried": 7}, {"distance_Å": 2.0, "screening": 0.00368, "electrons": "6 σ, 1 π", "spin": 1, "S²": 0.76, "highest_filled_level_eV": -4.47, "dipole_D": -0.57, "next_configuration_eV": 0.65, "starts_tried": 7}, {"distance_Å": 2.2, "screening": 0.00223, "electrons": "6 σ, 1 π", "spin": 1, "S²": 0.76, "highest_filled_level_eV": -4.5, "dipole_D": -0.35, "next_configuration_eV": 0.39, "starts_tried": 7}, {"distance_Å": 2.4, "screening": 0.00132, "electrons": "6 σ, 1 π", "spin": 1, "S²": 0.76, "highest_filled_level_eV": -4.53, "dipole_D": -0.22, "next_configuration_eV": 0.23, "starts_tried": 7}, {"distance_Å": 2.6, "screening": 0.000782, "electrons": "6 σ, 1 π", "spin": 1, "S²": 0.76, "highest_filled_level_eV": -4.55, "dipole_D": -0.13, "next_configuration_eV": 0.14, "starts_tried": 7}]}, "convergence_with_the_basis": [{"distance_Å": 0.05, "r²SCAN_eV": {"double_zeta": 2223.6, "triple_zeta": 2223.1, "quadruple_zeta": 2223.0}, "triple_over_quadruple_in_%": 0.0}, {"distance_Å": 0.2, "r²SCAN_eV": {"double_zeta": 318.0, "triple_zeta": 317.4, "quadruple_zeta": 317.4}, "triple_over_quadruple_in_%": 0.0}, {"distance_Å": 0.6, "r²SCAN_eV": {"double_zeta": 23.77, "triple_zeta": 23.54, "quadruple_zeta": 23.53}, "triple_over_quadruple_in_%": 0.1}, {"distance_Å": 1.1, "r²SCAN_eV": {"double_zeta": 2.842, "triple_zeta": 2.764, "quadruple_zeta": 2.758}, "triple_over_quadruple_in_%": 0.2}], "against_VASP": {"about": "How close VASP's PAW files can come. These are other runs than those above: r²SCAN without spin and with Fermi smearing of 0.3 eV, for the pair and its atoms, so that both codes treat spin and occupations alike. The values are free energies. VASP had its PBE-made files, a cubic box of 11 Å and the stated cutoff. Its error is against PySCF with all electrons, and includes those of its frozen cores, its overlapping spheres, its cutoff and its box, and that of PySCF's basis. The box's reached 3.5% in tests with Cs, at 3 eV. VASP's error is given as a percentage only where the all-electron repulsion is over 3 eV. A null is a run that didn't converge or finish, as VASP's may not where its spheres overlap far.", "values": [{"distance_Å": 0.25, "all_electrons_eV": 216.9, "VASP_eV": {"He and B at 400 eV": 218.9, "He_GW and B_h_GW at 900 eV": 155.9}, "error_in_%": {"He and B at 400 eV": 0.9, "He_GW and B_h_GW at 900 eV": -28.1}}, {"distance_Å": 0.3, "all_electrons_eV": 153.1, "VASP_eV": {"He and B at 400 eV": 159.8, "He_GW and B_h_GW at 900 eV": 115.2}, "error_in_%": {"He and B at 400 eV": 4.4, "He_GW and B_h_GW at 900 eV": -24.8}}, {"distance_Å": 0.35, "all_electrons_eV": 110.0, "VASP_eV": {"He and B at 400 eV": 118.0, "He_GW and B_h_GW at 900 eV": 86.53}, "error_in_%": {"He and B at 400 eV": 7.3, "He_GW and B_h_GW at 900 eV": -21.4}}, {"distance_Å": 0.4, "all_electrons_eV": 80.05, "VASP_eV": {"He and B at 400 eV": 87.39, "He_GW and B_h_GW at 900 eV": 65.62}, "error_in_%": {"He and B at 400 eV": 9.2, "He_GW and B_h_GW at 900 eV": -18.0}}, {"distance_Å": 0.45, "all_electrons_eV": 58.79, "VASP_eV": {"He and B at 400 eV": 64.59, "He_GW and B_h_GW at 900 eV": 50.11}, "error_in_%": {"He and B at 400 eV": 9.9, "He_GW and B_h_GW at 900 eV": -14.8}}, {"distance_Å": 0.5, "all_electrons_eV": 43.55, "VASP_eV": {"He and B at 400 eV": 47.55, "He_GW and B_h_GW at 900 eV": 38.47}, "error_in_%": {"He and B at 400 eV": 9.2, "He_GW and B_h_GW at 900 eV": -11.6}}, {"distance_Å": 0.6, "all_electrons_eV": 24.49, "VASP_eV": {"He and B at 400 eV": 25.64, "He_GW and B_h_GW at 900 eV": 22.93}, "error_in_%": {"He and B at 400 eV": 4.7, "He_GW and B_h_GW at 900 eV": -6.4}}, {"distance_Å": 0.7, "all_electrons_eV": 14.3, "VASP_eV": {"He and B at 400 eV": 14.21, "He_GW and B_h_GW at 900 eV": 13.88}, "error_in_%": {"He and B at 400 eV": -0.6, "He_GW and B_h_GW at 900 eV": -2.9}}, {"distance_Å": 0.8, "all_electrons_eV": 8.762, "VASP_eV": {"He and B at 400 eV": 8.511, "He_GW and B_h_GW at 900 eV": 8.664}, "error_in_%": {"He and B at 400 eV": -2.9, "He_GW and B_h_GW at 900 eV": -1.1}}, {"distance_Å": 0.9, "all_electrons_eV": 5.695, "VASP_eV": {"He and B at 400 eV": 5.591, "He_GW and B_h_GW at 900 eV": 5.673}, "error_in_%": {"He and B at 400 eV": -1.8, "He_GW and B_h_GW at 900 eV": -0.4}}, {"distance_Å": 1.0, "all_electrons_eV": 3.945, "VASP_eV": {"He and B at 400 eV": 3.936, "He_GW and B_h_GW at 900 eV": 3.936}, "error_in_%": {"He and B at 400 eV": -0.2, "He_GW and B_h_GW at 900 eV": -0.2}}, {"distance_Å": 1.1, "all_electrons_eV": 2.893, "VASP_eV": {"He and B at 400 eV": 2.9, "He_GW and B_h_GW at 900 eV": 2.886}}, {"distance_Å": 1.2, "all_electrons_eV": 2.209, "VASP_eV": {"He and B at 400 eV": 2.21, "He_GW and B_h_GW at 900 eV": 2.203}}]}, "run_times": ["a free atom's levels in PySCF, in r²SCAN and then Hartree–Fock, to choose its frozen core, 2 runs (1 atoms): 2 s each on 16 vCPUs (AMD EPYC).", "all-electron runs of a free atom in PySCF: a search of its configurations in r²SCAN, and then LDA, PBE0, ωB97M-V, Hartree–Fock, MP2 and CCSD(T), 2 runs (1 atoms): 6 s each on 16 vCPUs (AMD EPYC).", "all-electron runs of the pair at each distance in PySCF: a search of its configurations in r²SCAN, and then LDA, PBE0, ωB97M-V, Hartree–Fock, MP2 and CCSD(T) (2 atoms): 102 s on 16 vCPUs (AMD EPYC).", "a search of the pair's configurations, in all-electron Hartree–Fock in PySCF (2 atoms): 16 s on 16 vCPUs (Intel Xeon).", "all-electron r²SCAN single points without spin in PySCF, of the pair and its atoms (2 atoms): 10 s on 16 vCPUs (AMD EPYC)."]}